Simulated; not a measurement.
{"formula": "SrGaO(BO3)", "space_group": "Pccn", "property": "effective masses", "method": {"name": "r²SCAN without spin–orbit coupling or phonons, as the bare bands' conductivity masses, averaged over each edge's carriers at 300 K", "program": "The DFT code and BoltzTraP2 26.3.1", "known_error": "We have no test on bands as narrow as its holes', whose masses depend strongly on the functional, and whose real carriers often hop as small polarons, while in our tests the electrons' masses of 12 semiconductors were 8% off HSE06's."}, "notes": ["A carrier's mass is the harmonic mean over directions.", "The distance to the next band is the least at one k-point, among the states within 0.1 eV of the edge.", "Values are capped at 50 mₑ. A heavier mass is only rough, and the interpolation's noise can make it far too light.", "The remaining notes are on the crystal's structure and ground state.", "The gap in r²SCAN is typically 20 to 30% too narrow, by our tests."], "structure": {"cell": {"a": 8.943, "b": 15.324, "c": 5.809}, "sites": [["Sr", "8e", 0.1171, 0.1489, 0.1121], ["Ga", "8e", 0.2387, 0.5512, 0.1292], ["B", "8e", 0.019, 0.6437, 0.8671], ["O", "8e", 0.0708, 0.6177, 0.0818], ["O", "8e", 0.0969, 0.6236, 0.6676], ["O", "8e", 0.1113, 0.1893, 0.6484], ["O", "8e", 0.2259, 0.0196, 0.8812]], "relaxed_in": "r²SCAN", "starting_structure": "a measured one from the Crystallography Open Database"}, "values": {"electron_mass_mₑ": 0.52, "electron_masses_by_direction_mₑ": {"along c": 0.48, "along a": 0.54, "along b": 0.55}, "electron_density_of_states_mass_mₑ": 0.52, "effective_density_of_conduction_states_at_300_K_per_cm3": 9.4e+18, "conduction_bottom_at": "Γ", "distance_to_the_next_conduction_band_eV": 0.43, "hole_mass_mₑ": 5.9, "hole_masses_by_direction_mₑ": {"along c": 3.4, "along a": 4.9, "along b": "over 50"}, "hole_density_of_states_mass_mₑ": 6.9, "effective_density_of_valence_states_at_300_K_per_cm3": 4.5e+20, "valence_top_at": "Γ", "distance_to_the_next_valence_band_eV": 0.0}, "ground_state": {"method": "r²SCAN", "program": "dft", "energy_above_hull_meV_per_atom": 0, "magnetic_order": "none"}, "notes_on_the_results": {"notes": ["Holes, whose edge lies at Γ: 3.43 mₑ along c, 4.86 along a and 71 along b, with a harmonic mean of 5.86. Their density-of-states mass, with all bands and valleys, is 6.90 mₑ. Two bands meet at the edge."]}, "run_times": {"this_property": ["r²SCAN single point with band energies, 6 runs (56 atoms, 12 k-points): from 28 s (bands at 22 k-points) to 2.4 min (bands at 134 k-points) on 16 vCPUs (AMD EPYC), summing to 8.7 min.", "r²SCAN single point with band energies (56 atoms, 12 k-points, bands at 1 k-point): 28 s on 4 vCPUs (AMD EPYC).", "BoltzTraP2, band interpolation and Boltzmann transport (56 atoms, 14 bands, 287 irreducible k-points): 7 s on 4 vCPUs (Intel Xeon).", "Together these used 2.4 vCPU-hours."]}}